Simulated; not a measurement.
{"step": "HCO* → CH* + O*", "face": "NiSi₂(111)", "about": "Part of a network of reactions for the thermal atomic layer deposition of NiSi2 on itself. The slab was cut from the crystal at rev-vdW-DF2's lattice (a = 5.437 Å), and is 10.9 Å thick, with its lowest 50% of atoms held and Si outermost. In rev-vdW-DF2 it had the lowest surface energy of 18 endings of 9 low-index faces that aren't polar, each in its smallest cell, at chemical potentials midway between those of the film's equilibria with its two neighbouring solids. In rev-vdW-DF2's tests of this slab with Cl, CO and an adatom, a finer k-mesh than the energies' moved an energy of adsorption by up to 0.02 eV (2.5%), a wider cell (where the site was the same) by 0.009 eV (1.1%), and more held layers by 0.01 eV (1.2%), where the percentages are of those energies' mean size.", "method": "Plane-wave PAW DFT in our DFT code. rev-vdW-DF2 made the structures and vibrations, from starts that learned potentials proposed, and r²SCAN+rVV10, optB88-vdW and RPBE are single points on those structures. optB88-vdW is close kin to rev-vdW-DF2, so their agreement shows little, and RPBE has no dispersion, so it binds large fragments too weakly. A star marks what is adsorbed. Each fragment is alone in its cell on a clean face, where a film that grows is crowded and rough. Energies are electronic, with no zero-point energy unless they say so. The slab is Ni36Si72, with its lowest 54 atoms held, in a cell of 1.15 nm² by 27.5 Å, with a dipole correction. Its k-mesh is 2×2 shifted for structures and 3×3 shifted for energies, which are extrapolated from a Gaussian smearing of 0.2 eV. Each energy had a search for lower electronic states. rev-vdW-DF2's also tested for a magnet, and the other methods have spin only where it found one. Wavenumbers are with the slab held still, so by the reduced mass the stretch of a bond to one of its atoms is too low, by up to about half where that atom is much the lighter. Reactants and products are each at their lowest found, and apart, from runs that aren't among those timed here. Atoms count as bonded within 1.22 times the sum of their covalent radii plus 0.1 Å, and hollows of different stacking aren't told apart.", "search": "The learned potential PET-MAD began 18 scans and 40 guesses with the bonds half made, and refined the lowest, which it also tried at 24 other places. Another learned potential climbed from 32 copies of the lowest tops. DFT tried 2 of the lowest paths, and a lower one may exist. Moves between sites and conformers are taken to be faster than the step. One calculator jumped between all these structures, which is the likely cause of any warning on its trajectory's energy.", "known_errors": ["Against 15 barriers of small molecules on Ru, Rh, Ir and NiAl, derived from measurements (three are those of functionals that match molecular beams, one of them RPBE), the mean absolute error was 0.41 eV (46% of the mean size) in rev-vdW-DF2, 0.50 (55%) in r²SCAN+rVV10, 0.35 (39%) in optB88-vdW and 0.16 (18%) in RPBE. On average rev-vdW-DF2 put the 7 from the gas 0.56 eV (77%) too low, the 5 splittings on the surface 0.29 eV (31%) too low and the 3 recombinations 0.28 eV (22%) too high. In rev-vdW-DF2, 29 differences between them of over 0.2 eV (0.87 on average) were 58% off, and 86% had the right sign. So rev-vdW-DF2 missed our pass mark (0.2 eV and 25%, with differences under 50% off and 85% right in sign). RPBE met it. Trends between faces are barely tested. No measured case had a halogen, a precursor or a large ligand, or was on Mo or a silicide.", "A random 162 steps were searched again on PET-MAD alone, about three times as hard and from another seed. In rev-vdW-DF2 its top was over 0.1 eV lower (about 14% of a typical barrier) in 24, and that much higher in 11. Only 10 of the lower ones were converged saddles that lead to the products, and those were at most 0.5 eV lower.", "As a test of the program alone, VASP made r²SCAN+rVV10 single points on the same structures for 1099 steps of smaller fragments without spin. Its barriers differed from our DFT code's by a mean 0.004 eV (0.6% of their mean size), and by at most 0.03."], "outcome": "The top is a saddle that was converged on DFT's forces, with a negative curvature along its mode. DFT relaxations from its two sides gave the structures before and after it. Those could stop at 0.05 eV/Å, so either may be a shelf and no true minimum.", "top_above_the_reactants_eV": {"rev-vdW-DF2": 1.29, "r²SCAN+rVV10": 1.43, "optB88-vdW": 1.21, "RPBE": 1.28, "range": "0.22 eV, 17% of their mean size (0.22 eV without RPBE)"}, "reaction_energy_eV": {"rev-vdW-DF2": 0.11, "r²SCAN+rVV10": 0.21, "optB88-vdW": -0.03, "RPBE": -0.03, "range": "0.24 eV, of values near zero (0.24 eV without RPBE)", "signs": "too near zero to tell"}, "rates": {"about": "By transition-state theory, at kT/h over the highest in free energy of the top and the two sides, with no tunnelling, diffusion or count of equivalent paths. Where two fragments meet, a constant is per site, and is to be multiplied by both coverages. The adsorbate's atoms vibrate harmonically on a rigid slab, with imaginary modes and those under 50 cm⁻¹ raised to that, which understates the entropy of what is loosely bound.", "°C": [200, 300, 400], "forward": {"rev-vdW-DF2_zero_point_change_to_the_top_eV": -0.08, "rev-vdW-DF2_prefactor_over_the_top_at_300_°C_per_s": "1.7e+13", "log10_rate_constant_per_s": {"rev-vdW-DF2": [0.2, 2.5, 4.2], "r²SCAN+rVV10": [-1.3, 1.3, 3.1], "optB88-vdW": [1.0, 3.2, 4.8], "RPBE": [0.4, 2.7, 4.3], "range": [2.3, 1.9, 1.7], "range_without_RPBE": [2.3, 1.9, 1.7]}}, "backward": {"rev-vdW-DF2_zero_point_change_to_the_top_eV": -0.03, "rev-vdW-DF2_prefactor_over_the_top_at_300_°C_per_s": "3.5e+12", "log10_rate_constant_per_s": {"rev-vdW-DF2": [0.3, 2.4, 4.0], "r²SCAN+rVV10": [-0.2, 2.1, 3.7], "optB88-vdW": [-0.3, 1.9, 3.5], "RPBE": [-1.1, 1.3, 3.0], "range": [1.4, 1.1, 1.0], "range_without_RPBE": [0.6, 0.5, 0.5]}}}, "in_rev-vdW-DF2": {"apart": {"HCO*": "C to 1 Ni and 1 Si; O to 1 Si", "CH*": "C to 1 Ni and 2 Si", "O*": "O to 1 Si"}, "along_the_path": {"before": {"eV_against_the_top_on_the_structures_mesh": -1.3, "parting_C1–O3_Å": 1.41, "bonded": "C to 1 Ni and 1 Si; O to 1 Si"}, "top": {"eV_against_the_top_on_the_structures_mesh": 0.0, "parting_C1–O3_Å": 1.99, "bonded": "C to 1 Ni and 2 Si; O to 1 Si"}, "after": {"eV_against_the_top_on_the_structures_mesh": -1.15, "parting_C1–O3_Å": 3.16, "bonded": "C to 1 Ni and 2 Si; O to 1 Si"}}, "at_the_top": {"bonds_to_the_slab_Å": {"C1–Si(s)": [1.98, 1.98], "C1–Ni(s)": [2.2], "O3–Si(s)": [1.62]}, "own_bonds_Å": {"C1–H2": 1.09}, "bader_charge_e": -2.21, "bader_charges_e": {"C1": -1.11, "H2": 0.12, "O3": -1.23}, "work_function_eV": {"clean": 4.74, "with_it": 4.89}, "d_band_centre_of_the_bonded_atoms_when_clean_eV": -2.67, "largest_move_of_a_slab_atom_Å": 0.3, "wavenumbers_cm-1": "540i 152 184 430 434 653 795 897 3060", "structure_Å": "C1 0.00 0.00 1.08; H2 0.01 -0.01 2.17; O3 1.70 -0.98 1.38; Ni(s) 0.58 -0.33 -1.02; Si(s) -1.28 -1.19 0.15; Si(s) 0.39 1.70 0.15; Si(s) 2.43 -1.40 -0.01"}}, "run_times": ["a search for a fragment's poses with the learned potential PET-MAD (111 atoms): 469 s on 16 vCPUs (AMD EPYC).", "a search for a step's saddles with the learned potential PET-MAD (111 atoms): 502 s on 16 vCPUs (AMD EPYC).", "rev-vdW-DF2 search for a saddle and its ends in our DFT code, with the learned potential PET-MAD choosing the steps (111 atoms): 812 s on 16 vCPUs (AMD EPYC).", "rev-vdW-DF2 relaxation of a slab in our DFT code (108 atoms): 33 s on 16 vCPUs (AMD EPYC).", "rev-vdW-DF2 single point on a slab in our DFT code, with a search for lower electronic states, 3 runs (108 to 111 atoms): 26 to 347 s each on 16 vCPUs (AMD EPYC).", "r²SCAN+rVV10 single point on a slab in our DFT code, with a search for lower electronic states, 2 runs (108 to 111 atoms): 128 to 284 s each on 16 vCPUs (AMD EPYC).", "optB88-vdW single point on a slab in our DFT code, with a search for lower electronic states, 2 runs (108 to 111 atoms): 47 to 54 s each on 16 vCPUs (AMD EPYC).", "RPBE single point on a slab in our DFT code, with a search for lower electronic states, 2 runs (108 to 111 atoms): 45 to 67 s each on 16 vCPUs (AMD EPYC).", "searches for saddles and their ends with a learned potential, and not DFT (111 atoms): 16 s on one shared H100.", "rev-vdW-DF2 force constants of an adsorbate by finite differences in our DFT code (111 atoms): 427 s on 16 vCPUs (AMD EPYC)."]}